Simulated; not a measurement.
{"formula": "KNaSeO3", "space_group": "P-3m1", "property": "refractive index and optical absorption", "method": {"name": "r²SCAN by independent particles, moved to HSE06's gap, without excitons, local fields, phonons or spin–orbit coupling", "program": "dft", "known_error": "In our tests on 54 crystals with direct gaps over 1.2 eV, it missed the refractive index measured below the gap by 3% on average, while Abbe numbers were about a quarter too high, and absorption near the edge was often only half the measured."}, "notes": ["Local fields, which are strong in a molecule or a molecular ion, would lower the index most along its bonds, and can halve the birefringence.", "The remaining notes are on the crystal's structure and ground state.", "The gap in r²SCAN is typically 20 to 30% too narrow, by our tests."], "structure": {"cell": {"a": 5.775, "c": 6.527}, "sites": [["K", "2d", "1/3", "2/3", 0.1446], ["Na", "1a", 0, 0, 0], ["Na", "1b", 0, 0, 0.5], ["Se", "2d", "1/3", "2/3", 0.6506], ["O", "6i", 0.18, 0.82, 0.7614]], "relaxed_in": "r²SCAN", "starting_structure": "a calculated one, made by putting other elements into a structure from the Materials Project or the Crystallography Open Database and relaxing it with the learned potential PET-OMat"}, "values": {"refractive_index_at_long_wavelengths": 1.68, "electronic_permittivity": 2.83, "refractive_index_at_589_nm": 1.71, "refractive_index_at_589_nm_by_polarisation": {"across c": 1.75, "along c": 1.62}, "birefringence_at_long_wavelengths": 0.12, "birefringence_at_589_nm": 0.13, "abbe_number": 41, "onset_of_direct_absorption_at_1_per_μm_eV": 5.86, "onset_above_band_gap_eV": 0.21, "onset_of_direct_absorption_at_10_per_μm_eV": 5.98, "direct_absorption_at_589_nm_per_μm": 0, "efficiency_of_an_ideal_solar_cell_0.5_μm_thick_by_direct_absorption_percent": 0.0}, "ground_state": {"method": "r²SCAN", "program": "dft", "energy_above_hull_meV_per_atom": 0, "magnetic_order": "none"}, "notes_on_the_results": {"notes": ["Every transition is moved up by 0.96 eV, which makes the least direct gap 5.86 eV, as in HSE06. The band gap in HSE06 is 5.66 eV, and without phonons nothing is absorbed between the two.", "The transition across r²SCAN's least direct gap, at K, is allowed: its Kane energy 2|p|²/m is 1.01 eV, as a mean over polarisations (1.5 across c and 0.00 along c). That is summed over the 2 transitions within about 0.03 eV of the lowest.", "The polarisations' onsets lie close together: their spread, from where one reaches 1 per μm to where all do, is 0.07 eV.", "Up to 13 eV, the mean ε₂, smoothed by 0.1 eV, has 5 peaks, of which the lowest in energy and the most prominent are 3.0 at 6.5 eV, 2.8 at 8.5 eV, 3.3 at 10.6 eV and 3.3 at 11.8 eV.", "The onsets share the error of HSE06's gap. In our tests on crystals other than halides to which it gave 4 to 6 eV, HSE06 missed 14 measured band gaps by 0.4 eV on average, nearly always too narrow, and 28 edges of absorption by as much, either way."]}, "run_times": {"this_property": ["HSE06 single point with band energies (12 atoms, 36 k-points, bands at 6 k-points): 15 s on 16 vCPUs (Intel Xeon).", "r²SCAN single point with independent-particle optics (12 atoms, 5×5×5 k-mesh, 92 bands, k·p interpolation between the k-points): 60 s on 4 vCPUs (Intel Xeon).", "r²SCAN single point with independent-particle optics (12 atoms, 5×5×5 k-mesh, 1 k-point for the optics, 25 empty bands): 23 s on 4 vCPUs (Intel Xeon).", "Together these used 9.5 vCPU-minutes."]}}